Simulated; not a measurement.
{"formula": "Cu", "space_group": "Fm-3m", "property": "the elastic constants, and the bulk, shear and Young's moduli", "method": {"name": "small strains, starting from the crystal as relaxed in vdW-DF-cx", "program": "VASP 6.6.1", "run_in": "vdW-DF-cx", "as_run": ["VASP strained the relaxed crystal, in vdW-DF-cx."], "in_general": "The cell is strained slightly along each independent direction, its atoms are relaxed, and the elastic constants are read from the stresses, in the ground state's own method and magnetic order. The moduli are Hill's means for a dense polycrystal at 0 K. They say how a perfect crystal gives at first, and nothing of when it yields or breaks. Our DFT code, VASP or ABINIT gives the forces and stresses, and our own scripts fit the constants to them. Outside our DFT code they also relax the atoms, and they correct VASP's stress for its cutoff."}, "notes": ["VASP strained the relaxed crystal, in vdW-DF-cx."], "values": {"bulk_modulus_in_GPa": 160, "shear_modulus_in_GPa": 57, "Young's_modulus_in_GPa": 153}, "structure": {"cell": {"a": 3.58}, "sites": [["Cu", "4a", 0, 0, 0]], "relaxed_in": "vdW-DF-cx", "starting_structure": "a measured one from the Crystallography Open Database"}, "notes_on_the_results": {"notes": ["Elastic constants in GPa (atoms relaxed under strains of about 2%): C₁₁ = 199, C₁₂ = 140, C₄₄ = 88.9.", "A polycrystal, by Hill's mean: bulk modulus 160 GPa, shear modulus 57.0 GPa, Young's modulus 153 GPa, Poisson's ratio 0.34."]}, "run_times": {"this_calculation": ["The learned potential PET-OMat, finite-difference Hessian to precondition DFT's relaxation, 2 runs (1 atom): 1 to 2 s each on 4 vCPUs (AMD EPYC).", "VASP, vdW-DF-cx relaxation in a fixed cell for the elastic constants, 2 runs (1 atom, 32×32×32 k-mesh, 1 step): 1.8 to 2.1 min each on 16 vCPUs.", "Together these used 63 vCPU-minutes."]}}